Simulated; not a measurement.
{"formula": "K2RhCl2F4", "space_group": "I4/mmm", "property": "band gap", "method": {"name": "HSE06, without phonons or spin–orbit coupling", "program": "dft", "known_error": "In our one test on a magnet of a 4d or 5d metal HSE06's gap was about 2 eV wider than the measured one, and in 44 magnetic insulators of 3d metals it missed by 0.7 eV on average."}, "notes": ["An atomic sphere holds only a third to three quarters of a 4d or 5d ion's spin.", "Coordinates of k are in the reciprocal axes of the conventional cell.", "The remaining notes are on the crystal's structure and ground state.", "r²SCAN can choose the wrong magnetic order, or give one to a crystal that really has none."], "caution": "The crystal's structure or ground state is in some doubt; see the notes after the results.", "structure": {"cell": {"a": 6.403, "c": 8.502}, "sites": [["K", "4d", 0, 0.5, 0.25], ["Rh", "2a", 0, 0, 0], ["Cl", "4e", 0, 0, 0.2736], ["F", "8h", 0.2108, 0.2108, 0]], "relaxed_in": "r²SCAN", "starting_structure": "a calculated one from the Alexandria database"}, "values": {"band_gap_eV": 1.98, "gap_type": "direct", "valence_top_at": "zone-boundary point k = (0, 0, 1)", "conduction_bottom_at": "zone-boundary point k = (0, 0, 1)", "least_direct_gap_eV": 1.98, "sizes_of_the_largest_moments_within_atomic_spheres_μB": {"Rh": 0.64}}, "ground_state": {"method": "r²SCAN", "program": "dft", "energy_above_hull_meV_per_atom": 28, "band_gap_eV": 0.42, "magnetic_order": "ferromagnetic", "kind_of_order_is_decided_in_this_method": false}, "notes_on_the_results": {"notes": ["Both edges belong to the minority spin.", "The remaining notes are on the crystal's structure and ground state.", "The magnetic order is undecided, since the lowest states are too close to rank with confidence.", "The gap depends on the order: in r²SCAN and on the same k-points, another state, with opposed spins and no net moment, has a gap that is 0.08 eV wider.", "The ground state leaves out spin–orbit coupling, which is strong on Rh, and can change or remove the moments, and with them the order and any gap."]}, "run_times": {"this_property": ["HSE06 single point with band energies (9 atoms, 75 k-points, bands at 4 k-points, spin-polarised): 21 s on 16 vCPUs (Intel Xeon)."]}}